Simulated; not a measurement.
{"formula": "Sc4PtAl3", "space_group": "P4/mmm", "property": "Bader charges", "method": {"name": "r²SCAN, with Bader's analysis of the density", "program": "our DFT code", "known_error": "In our tests on over 100 crystals, our DFT code's and VASP's mean charges of an element differed by 0.01 e in the median, and by about 0.3 e at most, in perchlorates, where our DFT code's match a calculation with all the electrons."}, "notes": ["Sites are numbered by element in the order of the structure's list, and are given only where an element's atoms differ by 0.05 e or more.", "A Bader charge is not an oxidation state: in a salt it's usually smaller, and in an alloy it also counts how the atoms share the space.", "Our own script averages the atoms' charges, and gives any maximum of the density on a bond between two like atoms of a non-metal or metalloid to those atoms.", "Electrons between the atoms, as in an electride, count as an atom's unless the density has a maximum there.", "The values leave out spin–orbit coupling."], "values": {"mean_charges_e": {"Sc": 1.4, "Pt": -2.07, "Al": -1.18}, "charges_of_unlike_sites_e": {"Sc1": 1.51, "Sc2": 1.29, "Al1": -1.28, "Al2": -1.12}, "mean_basin_volumes_Å3": {"Sc": 11.9, "Pt": 27.7, "Al": 25.1}}, "structure": {"cell": {"a": 3.392, "c": 13.065}, "sites": [["Sc", "2g", 0, 0, 0.1169], ["Sc", "2g", 0, 0, 0.372], ["Pt", "1c", 0.5, 0.5, 0], ["Al", "1d", 0.5, 0.5, 0.5], ["Al", "2h", 0.5, 0.5, 0.2451]], "relaxed_in": "r²SCAN", "starting_structure": "a calculated one from the Alexandria database"}, "ground_state": {"method": "r²SCAN", "program": "our DFT code", "energy_above_hull_meV_per_atom": 37, "magnetic_order": "none"}, "run_times": {"this_property": ["Our DFT code, r²SCAN single point with Bader charges (8 atoms, 576 k-points): 14 s on 4 vCPUs (AMD EPYC)."]}}